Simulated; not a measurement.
{"molecule": "MnCl3", "what": "The cross section and rate for the ionisation of manganese trichloride by electrons, with its polarisability, in the gas", "formula": "Cl3Mn", "about": "Each species is calculated as one molecule in vacuum, in its lowest form found. Molecules are chosen to fill series, and some have never been made.", "series": ["The ions of MCl3, in the gas", "The ions of MnX3, in the gas", "The ions of MnClₙ, in the gas"], "method": {"structure": "The lowest form found of the neutral, a quintet, from starts that the learned potential OrbMol-v2 proposed. It was relaxed in ωB97X-D3(BJ), in PySCF.", "cross_section": "The binary-encounter-Bethe (BEB) model of Kim and Rudd (Phys. Rev. A 50, 3954), a formula with no fitted constant, on the binding and kinetic energies of Hartree–Fock orbitals from PySCF 2.15.1. Those are in def2-TZVP. The level with the largest share (53%) of the orbital that ωB97X-D3(BJ)'s ion lacks is moved to ωB97M-V's vertical ionisation energy, as is any that lies above that, and the others keep Hartree–Fock's energies, which are often too deep. The rates depend strongly on those levels, so they're rougher than the peak. It's the total over all the ions that a collision gives, but leaves out excitation followed by autoionisation. Orbitals of like energies are listed together. Atoms beyond Ne have that basis uncontracted, and SBKJC core potentials, after Huo and Kim (Chem. Phys. Lett. 319, 576). Ionisation from those cores is left out.", "on_G₀W₀'s_levels": "The same sum, on ωB97X-D3(BJ)'s orbitals in that basis, with their binding energies from PySCF's G₀W₀ (density-fitted, by analytic continuation), and with no level moved. Each estimates a band of the photoelectron spectrum, without spin–orbit coupling, though beyond about 20 eV a real band often breaks up into satellites. Levels that DFT puts deeper than 40 eV only keep DFT's energies, and are marked so. A level's make-up is Löwdin's, in the free atoms' orbitals. Each spin has levels of its own, which only roughly stand for the ion's multiplets.", "dipole_and_polarisability": "ωB97M-V without its VV10 term, in PySCF, with all electrons in x2c-TZVPPall and diffuse functions. The polarisability is the electronic part alone, from the dipole in small static fields."}, "checks_against_measurements": ["On 1 measured peak cross section of a transition metal's compound, BEB on Hartree–Fock's levels is off by 0.30 Å² (2.0%), but that is too few to judge. BEB on G₀W₀'s levels is off by 9.7%.", "The rates, and the cross sections away from the peak, aren't checked.", "On 23 measured first photoelectron bands of transition metals' compounds (mostly closed shells), G₀W₀ is off by a mean of 0.25 eV (2.6%) and at most 0.7 eV, which passes the limit of 5% that was set beforehand. Their deeper levels aren't checked.", "On 16 measured polarisabilities (of hydrides, halides, three metallocenes and OsO4), ωB97M-V is off by a mean of 0.31 Å³ (3.6%), which passes the limit of 6% that was set beforehand, as do its trends. It had no case like this one, so this counts as unchecked."], "doubts": ["Some of these results are doubtful; see the notes after them."], "vertical_ionisation_energy_eV": {"ωB97M-V": 11.17, "PBE0-D3(BJ)": 10.82, "r²SCAN-D4": 10.35, "B2GP-PLYP-D3(BJ)": 11.39, "CCSD(T)": 11.22}, "Hartree–Fock_orbitals_[binding_eV,kinetic_eV,electrons]": [[12.0, 24.6, 1], [12.6, 24.6, 1], [12.7, 31.8, 1], [12.7, 39.5, 1, "moved to the ionisation energy"], [12.9, 28.4, 1], [13.1, 23.0, 3], [13.3, 22.8, 1], [13.7, 22.9, 2], [14.0, 24.8, 2], [14.3, 24.7, 1], [14.3, 35.3, 1], [14.9, 29.9, 1], [15.9, 24.9, 1], [16.4, 83.3, 1], [20.7, 169.0, 1], [21.1, 175.0, 2], [21.8, 169.3, 1], [29.6, 16.7, 5], [30.5, 15.5, 1], [65.2, 92.7, 3], [78.4, 95.4, 3], [104.3, 50.7, 1], [115.3, 51.6, 1]], "BEB_cross_section_Å²": {"12 eV": 0.0364, "15 eV": 1.08, "20 eV": 3.98, "30 eV": 7.76, "50 eV": 10.9, "70 eV": 11.6, "100 eV": 11.3, "200 eV": 9.06, "500 eV": 5.4, "1000 eV": 3.3}, "its_peak": {"eV": 74, "Å²": 11.6}, "BEB_rate_coefficient_for_Maxwellian_electrons_m³_per_s": {"kT = 2 eV": {"value": 1.4e-16, "with_the_methods'_highest_and_lowest_ionisation_energies": [1.4e-16, 1.6e-16]}, "kT = 3 eV": {"value": 1.6e-15, "with_the_methods'_highest_and_lowest_ionisation_energies": [1.6e-15, 1.7e-15]}, "kT = 5 eV": {"value": 1.3e-14, "with_the_methods'_highest_and_lowest_ionisation_energies": [1.3e-14, 1.3e-14]}, "kT = 10 eV": {"value": 7.6e-14, "with_the_methods'_highest_and_lowest_ionisation_energies": [7.5e-14, 7.7e-14]}}, "on_G₀W₀'s_levels": {"G₀W₀_levels_[binding_eV,kinetic_eV,electrons,make-up]": [[11.3, 61.9, 1, "85% Cl 3p"], [11.6, 25.0, 1, "100% Cl 3p"], [11.6, 30.3, 1, "98% Cl 3p"], [11.6, 52.1, 1, "89% Cl 3p"], [11.8, 44.5, 1, "92% Cl 3p"], [12.3, 27.0, 2, "92% Cl 3p"], [12.6, 23.8, 3, "96% Cl 3p"], [12.8, 23.1, 1, "98% Cl 3p"], [13.1, 23.9, 2, "98% Cl 3p"], [13.1, 35.4, 1, "83% Cl 3p"], [13.1, 68.4, 1, "56% Cl 3p, 27% Mn 3d"], [13.7, 41.5, 1, "80% Cl 3p"], [14.3, 27.5, 1, "82% Cl 3p"], [14.4, 91.1, 1, "51% Mn 3d, 44% Cl 3p"], [14.8, 154.2, 2, "90% Mn 3d"], [15.1, 117.6, 1, "64% Mn 3d, 30% Cl 3p"], [15.4, 139.1, 1, "81% Mn 3d"], [25.0, 17.9, 1, "95% Cl 3s"], [25.1, 16.1, 5, "92% Cl 3s"], [59.0, 92.5, 3, "99% Mn 3p", "DFT's"], [64.6, 94.5, 3, "99% Mn 3p", "DFT's"], [92.0, 50.5, 1, "99% Mn 3s", "DFT's"], [97.1, 51.2, 1, "99% Mn 3s", "DFT's"]], "BEB_cross_section_Å²": {"12 eV": 0.0778, "15 eV": 1.68, "20 eV": 4.88, "30 eV": 9.03, "50 eV": 12.4, "70 eV": 13.1, "100 eV": 12.8, "200 eV": 10.3, "500 eV": 6.16, "1000 eV": 3.77}, "its_peak": {"eV": 74, "Å²": 13.1}, "BEB_rate_coefficient_for_Maxwellian_electrons_m³_per_s": {"kT = 2 eV": 2.1e-16, "kT = 3 eV": 2.2e-15, "kT = 5 eV": 1.6e-14, "kT = 10 eV": 9e-14}, "agreement": "Its first level, at 11.28 eV, is 1% above ωB97M-V's vertical ionisation energy. Its peak is 13% above that on Hartree–Fock's levels, and its rate at kT = 3 eV is 35% above theirs."}, "in_ωB97M-V": {"dipole_moment_D": 0.6, "mean_polarisability_Å³": 11.8}, "atoms_in_ωB97X-D3(BJ)_Å": "Mn 0.000 0.000 0.000; Cl 0.990 -1.872 0.244; Cl -1.882 0.995 0.107; Cl 1.448 1.425 -0.586", "notes_on_the_results": {"doubts": ["In ωB97M-V, MnCl3⁺ at the neutral's structure is a mixture of spins (⟨S²⟩ is 4.37, against 3.75 for a pure quartet), and no energy is corrected for that.", "In B2GP-PLYP-D3(BJ), MnCl3⁺ at the neutral's structure slid away from the electronic state that it started in."]}, "run_times": ["ωB97X-D3(BJ) relaxations of a neutral species, with its vibrations, and its single points in four functionals and with spin–orbit coupling, and its ions at that structure, its Hartree–Fock orbitals and its dipole in small fields, in PySCF (4 atoms): 612 s on 4 vCPUs (Intel Xeon).", "ωB97X-D3(BJ) single points of a neutral and its cation, with the neutral's Hartree–Fock orbitals and G0W0 levels, in PySCF (4 atoms): 89 s on 4 vCPUs (AMD EPYC)."]}